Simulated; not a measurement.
{"formula": "Y3FePt12", "space_group": "P4/mmm", "property": "relaxed structure and formation energy", "method": {"name": "r²SCAN", "program": "our DFT code", "known_error": "On magnetic metals in our tests, it missed measured formation enthalpies by 0.08 eV per atom and volumes by 2% on average. Its competing phases and elements may have used any of our builds. Put on one zero, their energies agreed within 0.13 meV per atom in nine of ten, but about one magnetic run in fifty ended in another state."}, "notes": ["A learned potential took the relaxation's first steps, and DFT finished it. No distortion of lower symmetry was looked for, except any that an order of spins or orbitals brings, so the crystal may be unstable against one.", "The values with spin–orbit coupling rest on a further run, with no atom moved and the spins started along c. All the others leave it out. In our tests on six compounds, our DFT code and VASP differed by 0.01 eV per atom on average in the coupling's effect on the formation energy.", "The hull is built from a list of measured and predicted phases of these elements, in the same method. Most of those were relaxed by a learned potential and then loosely by DFT, which in a few left the potential's cell as it was.", "In our tests the cohesive energies of 22 transition metals missed by 0.4 eV per atom on average, and a compound carries its elements' errors in proportion.", "The states at the Fermi level are averaged over about 0.1 eV.", "A label such as Y1 counts that element's sites, in the structure's order.", "The formation energy is relative to hcp Y (ferromagnetic in r²SCAN, unlike the real metal; the moments lower that metal by about 40 meV per Y atom), ferromagnetic bcc Fe and fcc Pt.", "Our list of phases has no other structure of this formula, so none was compared.", "r²SCAN puts the magnetic metals Cr, Fe and Co too low in energy beside many of their compounds, so one that has been made can seem unstable, most of all where that element is among its competing phases. In our tests, the formation energies of CoSb, Co₂P, Zr₂Co, HfCo₂, FeGe, FeSi and Cr₃Si lay about 0.1 to 0.2 eV per atom above measured ones, but those of Pt's alloys with Cr or Fe (CrPt₃, FePt, FePt₃ and Fe₃Pt) lay about as far below.", "r²SCAN can give a metal moments that are too large, or that the real one lacks, and can choose the wrong order."], "caution": "Some of these results are doubtful; see the notes after them.", "structure": {"cell": {"a": 4.055, "c": 16.128}, "sites": [["Y", "1a", 0, 0, 0], ["Y", "2g", 0, 0, 0.2562], ["Fe", "1b", 0, 0, 0.5], ["Pt", "1c", 0.5, 0.5, 0], ["Pt", "1d", 0.5, 0.5, 0.5], ["Pt", "2h", 0.5, 0.5, 0.2578], ["Pt", "4i", 0, 0.5, 0.1286], ["Pt", "4i", 0, 0.5, 0.3875]], "relaxed_in": "r²SCAN", "before_relaxation": {"source": "a calculated one from the Alexandria database", "space_group": "P4/mmm", "cell": {"a": 4.088, "c": 16.237}, "sites": [["Y", "1a", 0, 0, 0], ["Y", "2g", 0, 0, 0.2559], ["Fe", "1b", 0, 0, 0.5], ["Pt", "1c", 0.5, 0.5, 0], ["Pt", "1d", 0.5, 0.5, 0.5], ["Pt", "2h", 0.5, 0.5, 0.2578], ["Pt", "4i", 0, 0.5, 0.1284], ["Pt", "4i", 0, 0.5, 0.3874]]}}, "values": {"formation_energy_eV_per_atom": -0.854, "energy_above_hull_meV_per_atom": 13, "cohesive_energy_eV_per_atom": 6.18, "band_gap_eV": 0.0, "states_at_fermi_level_per_eV_per_atom": 0.65, "unenhanced_sommerfeld_coefficient_mJ_per_K2_per_mol_of_atoms": 1.53, "density_g_per_cm3": 16.68, "volume_Å3_per_atom": 16.57, "magnetic_order": "antiferromagnetic", "kind_of_order_is_decided_in_this_method": false, "net_moment_μB_per_formula_unit": 0.0, "formation_energy_with_spin_orbit_eV_per_atom": -0.815, "band_gap_with_spin_orbit_eV": 0.0, "states_at_fermi_level_with_spin_orbit_per_eV_per_atom": 0.67, "dimensions_of_bonding": 3, "is_polar": false, "nearest_neighbours_Å": {"Fe–Pt": 2.72, "Pt–Pt": 2.72, "Y–Pt": 2.87}, "neighbours": {"Y1 and Y2": "12 Pt at 2.87 to 2.93 Å [cuboctahedron]", "Fe": "12 Pt (8 at 2.72 and 4 at 2.87 Å) [cuboctahedron]", "Pt1 and Pt3": "4 Y at 2.87 Å and 8 Pt at 2.90 to 2.91 Å [cuboctahedron]", "Pt2": "8 Pt at 2.72 Å and 4 Fe at 2.87 Å [cuboctahedron]", "Pt4": "8 Pt (4 at 2.87, 2 at 2.90 and 2 at 2.91 Å) and 4 Y (2 at 2.89 and 2 at 2.90 Å) [cuboctahedron]", "Pt5": "2 Fe at 2.72 Å, 8 Pt (2 at 2.72, 4 at 2.87 and 2 at 2.91 Å) and 2 Y at 2.93 Å [cuboctahedron]"}, "shortest_distances_of_other_pairs_Å": {"Y–Fe": 3.93}, "lowest_mixture_of_other_formulas": [{"formula": "YPt3", "space_group": "Pm-3m", "share_of_atoms": 0.75, "formation_energy_eV_per_atom": -1.057, "structure_is_from": "the Materials Project"}, {"formula": "FePt3", "space_group": "Pm-3m", "share_of_atoms": 0.25, "formation_energy_eV_per_atom": -0.297, "structure_is_from": "the Materials Project"}], "energy_above_that_mixture_meV_per_atom": 13}, "notes_on_the_results": {"notes": ["The magnetic order is undecided, since the lowest states are too close to rank with confidence."]}, "run_times": {"relaxation_and_ground_state": ["The learned potential PET-OMat, first guess at the structure, which DFT may not use (16 atoms): 6 s on 4 vCPUs (Intel Xeon).", "Our DFT code, r²SCAN single point, 2 runs (16 atoms): 12 s (32 k-points, spin-polarised) and 31 s (196 k-points, light settings) on 4 vCPUs.", "Our DFT code, r²SCAN single point, 13 runs (spin-polarised): from 10 s (16 atoms, 200 k-points, light settings) to 2.9 min (32 atoms, 512 k-points) on 16 vCPUs, summing to 12 min.", "Our DFT code, r²SCAN relaxation, 2 runs (spin-polarised, 4 steps): 14 s (16 atoms, 243 k-points) and 1.7 min (32 atoms, 512 k-points) on 16 vCPUs (AMD EPYC).", "Our DFT code, r²SCAN single point with band energies (32 atoms, 512 k-points, bands at 77 k-points, spin-polarised): 2.0 min on 16 vCPUs (AMD EPYC).", "Our DFT code, r²SCAN single point with density of states (32 atoms, 49 k-points, 392-point k-mesh for the density of states, spin-polarised): 53 s on 16 vCPUs (Intel Xeon).", "Our DFT code, r²SCAN+SOC single point with density of states (32 atoms, 49 k-points, 392-point k-mesh for the density of states): 4.6 min on 16 vCPUs (Intel Xeon).", "Together these used 5.6 vCPU-hours."]}}